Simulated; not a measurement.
{"formula": "CaTe", "space_group": "Fm-3m", "property": "the thermal expansion, the Grüneisen parameter, and the volume and bulk modulus when warm", "method": {"name": "quasi-harmonic phonons, starting from the crystal as relaxed in r²SCAN+rVV10", "program": "The DFT code; the learned potential PET-OMAD; the learned potential PET-MAD; the learned potential PET-OMat", "settings": {"functional": "PBEsol", "axes": false}, "run_in": "PBEsol", "by_quantity": ["bulk modulus: PBEsol, Reuss's bound at 300 K, on the crystal relaxed again in that", "Grüneisen parameter, linear thermal expansion: PBEsol, quasi-harmonic to first order, at 300 K, on the crystal relaxed again in that", "heat capacity: PBEsol, quasi-harmonic to first order, at constant pressure, with the electrons' part, if any, at 300 K, on the crystal relaxed again in that", "mean linear thermal expansion: PBEsol, quasi-harmonic to first order, on the crystal relaxed again in that"], "in_general": "Phonons at a few wavevectors are calculated with the crystal pulled and pushed, after relaxing it in the chosen functional. Grüneisen's relation gives the expansion, at the volume of 0 K. Further anharmonicity and magnetic disorder are left out. For 50 simple crystals at 300 K, PBEsol and r²SCAN were typically 5–10% off measurement, and one time in ten a quarter off (Adachi, 2009; Corruccini and Gniewek, 1961; others). The DFT code gives the forces and stresses. Our own scripts take the compliance and the phonons by finite differences, and sum over the modes. Learned potentials, on structures that they relaxed, usually guide the choice of wavevectors and swelling.", "caveats": ["Learned potentials only chose its wavevectors and screened its stability.", "Here the full approximation takes each frequency as a straight line in the strain. In our test on seven cubic crystals, a fifth to a third of its rise over the first-order value came from that simplification.", "This first-order formula was chosen here over the full quasi-harmonic one because it matched measured expansions better, and this crystal may have been among those compared."]}, "caution": "Some of these results are doubtful; see the notes after them.", "structure": {"cell": {"a": 6.348}, "sites": [["Ca", "4a", 0, 0, 0], ["Te", "4b", 0.5, 0.5, 0.5]], "relaxed_in": "r²SCAN+rVV10", "starting_structure": "a measured one from the Crystallography Open Database"}, "values": {"mean_linear_thermal_expansion_at_300_K_by_PBEsol_in_10⁻⁶/K": 15.4, "mean_linear_thermal_expansion_from_300_to_1000_K_by_PBEsol_in_10⁻⁶/K": 15.9, "mean_Grüneisen_parameter_at_300_K_by_PBEsol": 1.44, "thermal_pressure_coefficient_at_300_K_by_PBEsol_in_MPa/K": 1.85, "Reuss_bulk_modulus_at_300_K_by_PBEsol_in_GPa": "38.6 (and 40.6 at 0 K without vibrations)", "heat_capacity_at_constant_pressure_at_300_K_by_PBEsol_in_J/(K·mol_of_atoms)": 24.6, "volume_at_300_K_with_vibrations_by_PBEsol_in_Å³_per_atom": "31.66 (and 31.19 without them)", "mean_linear_thermal_expansion_at_300_K_in_the_full_quasi-harmonic_approximation_by_PBEsol_in_10⁻⁶/K": 16.7, "share_of_the_positive_part_of_the_expansion_at_300_K_that_modes_with_a_negative_Grüneisen_parameter_cancel_by_PBEsol_in_%": 2}, "notes_on_the_results": {"notes": ["Thermal expansion, quasi-harmonic to first order, in the DFT code with PBEsol, after relaxing the crystal again in that method, to 31.19 Å³ per atom. The phonons are frozen waves at 5 special wavevectors, in supercells of up to 8 atoms, with the crystal pulled and pushed by up to 0.8%. The wavevectors were chosen by the learned potentials PET-OMAD and PET-MAD, which give 17.7 and 13.9 × 10⁻⁶/K for the mean coefficient, on structures that the potentials relaxed and DFT didn't. In our tests such a set typically missed a denser one's mean coefficient by 1%, and one time in ten by 4%.", "At 300 K the mean linear coefficient is 15.4 × 10⁻⁶/K. The mean coefficient is 11.5 at 100 K, 14.7 at 200 K, 15.7 at 400 K, 15.8 at 500 K, 15.9 at 700 K and 16.0 at 1000 K, and averages 15.9 from 300 to 1000 K. By 1300 K its mean length has changed by over 1.7%, beyond which this first-order theory isn't trusted. At face value, and if the crystal stays solid, it gives 16.0 at 1300 K. The modes and the stiffness are kept as at 0 K, so a real crystal's coefficient usually rises further when hot.", "At 300 K the coefficient is the mean Grüneisen parameter, 1.44, times the heat capacity, 1.28 J/(K cm³), over three times the bulk modulus, 39.9 GPa by Reuss's bound, all at the volume that zero-point motion gives at 0 K. The first two multiply to the thermal pressure coefficient, by which the pressure rises at fixed volume: 1.85 MPa/K. The full quasi-harmonic approximation, which lets the crystal soften as it swells, gives 16.7 × 10⁻⁶/K, and in insulators tends to overshoot. Here the full approximation takes each frequency as a straight line in the strain. In our test on seven cubic crystals, a fifth to a third of its rise over the first-order value came from that simplification.", "The lower half of the modes, at 78 cm⁻¹ on average and with 87% of their kinetic energy on Te, have a Grüneisen parameter of 0.93, and add 5.1 × 10⁻⁶/K to the mean coefficient. For the upper half (168 cm⁻¹, 87% on Ca) those are 1.98 and 10.3. In our test, a finer set of wavevectors typically moved such a parameter by under 0.1, but by up to 0.4, and a frequency by up to 6%. Modes with a negative Grüneisen parameter cancel 2% of what the rest adds.", "Zero-point motion changes the static crystal's volume by +0.48%, and warming to 300 K by a further +1.03%, which makes 31.66 Å³ per atom. That takes the bulk modulus from the static crystal's 40.6 GPa to 38.6. The heat capacity at 300 K is 24.1 J/(K·mol of atoms) at constant volume, and 24.6 at constant pressure.", "The calculated modes' frequencies follow, in cm⁻¹ at the volume of 0 K, with each one's Grüneisen parameter under an even pressure in brackets. At q = (1/4, 1/4, 1/4), which stands for 12.5% of the zone: 2 × 58 (1.87), 79 (1.18), 2 × 154 (2.14), 219 (1.11). At q = (1/2, 0, 0), which stands for 12.5% of the zone: 2 × 42 (−0.15), 100 (1.80), 2 × 163 (2.22), 177 (1.37). At q = (3/4, 1/4, 1/4), which stands for 37.5% of the zone: 71 (1.13), 85 (0.97), 90 (0.76), 155 (2.25), 159 (2.25), 188 (1.64). At q = (1/2, 1/2, 0), which stands for 25.0% of the zone: 61 (−0.19), 88 (1.95), 106 (1.42), 141 (2.14), 167 (2.26), 194 (1.28). At W, which stands for 12.5% of the zone: 2 × 69 (−0.24), 98 (1.56), 163 (1.76), 2 × 168 (2.33). Here q is in the reciprocal axes of the conventional cell.", "In DFT the crystal is stable at the wavevectors that were calculated, near the volume that zero-point motion gives it, and hasn't been tested elsewhere. It is stable throughout the zone in the learned potentials PET-OMAD, PET-MAD and PET-OMat, on structures that the potentials relaxed and DFT didn't. Left out are defects, melting and other changes of phase, and any anharmonicity beyond the modes' shift with strain."], "on_the_method": {"caveats": ["The wavevectors were chosen by the learned potentials PET-OMAD and PET-MAD, which give 17.7 and 13.9 × 10⁻⁶/K for the mean coefficient, on structures that the potentials relaxed and DFT didn't. In our tests such a set typically missed a denser one's mean coefficient by 1%, and one time in ten by 4%.", "For the upper half (168 cm⁻¹, 87% on Ca) those are 1.98 and 10.3. In our test, a finer set of wavevectors typically moved such a parameter by under 0.1, but by up to 0.4, and a frequency by up to 6%."]}}, "run_times": {"this_calculation": ["PBEsol single point, 20 runs: from 1 s (2 atoms, 5×5×5 k-mesh) to 22 s (8 atoms, 96 k-points) on 4 vCPUs, summing to 2.6 min.", "PBEsol relaxation (2 atoms, 5×5×5 k-mesh, 4 steps): 2 s on 4 vCPUs (AMD EPYC).", "The learned potential PET-OMAD, relaxation, and quasi-harmonic phonons in supercells (2-atom unit cell): 34 s on 4 vCPUs (AMD EPYC).", "The learned potential PET-MAD, relaxation, and quasi-harmonic phonons in supercells (2-atom unit cell): 39 s on 4 vCPUs (AMD EPYC).", "The learned potential PET-OMat, relaxation, and quasi-harmonic phonons in supercells (2-atom unit cell): 34 s on 4 vCPUs (AMD EPYC).", "Together these used 18 vCPU-minutes."]}}